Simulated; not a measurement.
{"formula": "SrSeO3", "space_group": "P2_1/m", "property": "spin–orbit splittings at the band edges", "method": {"name": "r²SCAN with spin–orbit coupling", "program": "dft", "known_error": "In our tests on 11 semiconductors with no atom heavier than tellurium, r²SCAN's split-off energies were typically 5% under the measured ones (in Carrier and Wei, arXiv:cond-mat/0403409), while its gaps are usually too narrow, and its spin splittings have had only one test against measurement (Sakano et al., arXiv:1205.3005)."}, "notes": ["The bands, and so the gap, were made self-consistent with spin–orbit coupling, with no atom moved.", "The crystal has an inversion, which with time reversal keeps every level twofold, so no band's spins are split.", "Coordinates of k are in the reciprocal axes of the conventional cell.", "The remaining notes are on the crystal's structure and ground state.", "The gap in r²SCAN is typically 20 to 30% too narrow, by our tests."], "structure": {"cell": {"a": 4.469, "b": 5.477, "c": 6.551, "beta": 107.27}, "sites": [["Sr", "2e", 0.1566, 0.25, 0.3], ["Se", "2e", 0.4327, 0.25, 0.8423], ["O", "2e", 0.8277, 0.25, 0.8901], ["O", "4f", 0.3221, 0.0104, 0.6708]], "relaxed_in": "r²SCAN", "starting_structure": "a measured one from the Crystallography Open Database"}, "values": {"r²SCAN_gap_without_the_coupling_eV": 4.23, "r²SCAN_gap_with_the_coupling_eV": 4.23, "valence_top_at": "near k = (0.5, 0.25, −0.5)", "conduction_bottom_at": "near k = (0.5, 0.25, −0.5)", "valence_spin_splitting_meV": 0, "valence_spin_splitting_coefficient_α_eV_Å": 0, "conduction_spin_splitting_meV": 0, "conduction_spin_splitting_coefficient_α_eV_Å": 0}, "ground_state": {"method": "r²SCAN", "program": "dft", "energy_above_hull_meV_per_atom": 0, "magnetic_order": "none"}, "notes_on_the_results": {"notes": ["Without the coupling, neither edge is a threefold level that lies clear of the other bands, so no split-off energy is given."]}, "run_times": {"this_property": ["r²SCAN+SOC single point with band energies (10 atoms, 60 k-points, with a search for the band edges): 67 s on 16 vCPUs (AMD EPYC)."]}}